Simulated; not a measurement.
{"formula": "GdPS", "space_group": "Pnma", "property": "band gap and magnetic moments under pressure", "method": {"name": "r²SCAN, from cells of slightly less and more volume with the shape and atoms relaxed, at 0 K", "program": "dft", "known_error": "In our tests of r²SCAN on nine mostly stiff crystals without moments, the gap's dE/d ln V was on average 1.0 eV from the measured one and its dE/dP 7 meV per GPa, though a soft crystal's error per GPa can be many times that, and those tests say nothing of a magnet's slopes."}, "notes": ["The remaining notes are on the crystal's structure and ground state.", "r²SCAN can choose the wrong magnetic order, or give one to a crystal that really has none."], "caution": "Some of these results are doubtful; see the notes after them.", "structure": {"cell": {"a": 5.442, "b": 5.391, "c": 16.828}, "sites": [["Gd", "4c", 0.0133, 0.25, 0.1475], ["Gd", "4c", 0.4852, 0.25, 0.8621], ["P", "8d", 0.2011, 0.5408, 0.9971], ["S", "4c", 0.0096, 0.25, 0.317], ["S", "4c", 0.4865, 0.25, 0.6889]], "relaxed_in": "r²SCAN", "starting_structure": "a measured one from the Crystallography Open Database"}, "values": {"gap_slope_with_pressure_meV_per_GPa": null, "gap_slope_with_log_volume_eV": null, "least_direct_gap_slope_with_log_volume_eV": 1.58, "log_moment_slope_with_log_volume": 0.02, "hydrostatic_bulk_modulus_GPa": 82.5}, "ground_state": {"method": "r²SCAN", "program": "dft", "energy_above_hull_meV_per_atom": 0, "band_gap_eV": 0.63, "magnetic_order": "antiferromagnetic"}, "notes_on_the_results": {"notes": ["With 2% less and more volume (steps of 0.02 in ln V), and the shape and atoms relaxed, in the same magnetic order, the pressure changes by +1.72 and −1.58 GPa, which is a bulk modulus of 82.5 GPa. Each 1% of volume changes a by 0.34%, b by 0.31% and c by 0.35%.", "The r²SCAN gap changes by −32 meV when squeezed and by +11 meV when stretched. Those make no single slope, as the bottom of the conduction bands moves to another k-point when stretched. The squeezed side alone gives a dE/d ln V of 1.62 eV and the stretched side 0.55, and neither counts as a result.", "The least direct gap changes by −34 meV when squeezed and by +29 meV when stretched, so its dE/d ln V is 1.58 eV and its dE/dP is −19.2 meV per GPa.", "The integral of the spin density's size, which is 2.39 μB per atom, changes by −0.03% when squeezed and by +0.03% when stretched, so d ln m/d ln V is 0.02.", "The remaining notes are on the crystal's structure and ground state.", "Learned potentials relaxed some other structures of this formula and put them higher, and DFT didn't calculate them, so one may still be lower.", "At its size, the gap in r²SCAN is typically 20 to 40% too narrow, by our tests, and can be under half the real one."]}, "run_times": {"this_property": ["r²SCAN relaxation in a fixed cell, 9 runs (48 atoms, 48 k-points, spin-polarised): from 1.8 min (3 steps) to 3.7 min (5 steps) on 16 vCPUs (AMD EPYC), summing to 24 min.", "r²SCAN single point with band energies, 3 runs (48 atoms, 48 k-points, bands at 41 k-points, spin-polarised): 2.1 to 2.7 min each on 16 vCPUs (AMD EPYC), summing to 7.1 min.", "Together these used 8.2 vCPU-hours."]}}